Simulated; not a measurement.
{"formula": "Sr2Ag2Au", "space_group": "C2/m", "property": "relaxed structure and formation energy", "method": {"name": "r²SCAN", "program": "dft", "known_error": "On alloys and other crystals with few anions or none in our tests, it missed measured formation enthalpies by 0.05 eV per atom and volumes by 1.5% on average. Its competing phases and elements may have used any of our builds. Put on one zero, their energies agreed within 0.13 meV per atom in nine of ten, but about one magnetic run in fifty ended in another state."}, "notes": ["The values with spin–orbit coupling rest on a further run, with no atom moved. All the others leave it out.", "The hull is built from a list of measured and predicted phases of these elements, in the same method. Most of those were relaxed by a learned potential and then loosely by DFT, which in a few left the potential's cell as it was.", "In our tests the cohesive energies of 22 transition metals missed by 0.4 eV per atom on average, and a compound carries its elements' errors in proportion.", "The states at the Fermi level are averaged over about 0.1 eV.", "A label such as Sr1 counts that element's sites, in the structure's order.", "The formation energy is relative to fcc Sr (ferromagnetic in r²SCAN, unlike the real metal; the moments lower that metal by about 8 meV per Sr atom), fcc Ag and fcc Au.", "Our list of phases has no other structure of this formula, so none was compared."], "values": {"formation_energy_eV_per_atom": -0.462, "energy_above_hull_meV_per_atom": 39, "cohesive_energy_eV_per_atom": 3.01, "band_gap_eV": 0.0, "states_at_fermi_level_per_eV_per_atom": 0.44, "unenhanced_sommerfeld_coefficient_mJ_per_K2_per_mol_of_atoms": 1.04, "density_g_per_cm3": 7.02, "volume_Å3_per_atom": 27.8, "magnetic_order": "none", "formation_energy_with_spin_orbit_eV_per_atom": -0.461, "band_gap_with_spin_orbit_eV": 0.0, "states_at_fermi_level_with_spin_orbit_per_eV_per_atom": 0.44, "dimensions_of_bonding": 3, "is_polar": false, "nearest_neighbours_Å": {"Ag–Au": 2.78, "Ag–Ag": 2.81, "Sr–Ag": 3.23}, "neighbours": {"Sr1": "7 Ag (2 at 3.23, 2 at 3.46 and 3 at 3.47 Å), 4 Au (2 at 3.27, 1 at 3.38 and 1 at 3.60 Å) and 2 Sr at 3.92 and 3.93 Å", "Sr2": "6 Ag at 3.30 to 3.46 Å, 2 Au at 3.32 Å and 1 Sr at 3.92 Å", "Ag1": "3 Au (2 at 2.78 and 1 at 3.21 Å), 1 Ag at 2.81 Å and 6 Sr at 3.23 to 3.47 Å", "Ag2": "1 Ag at 2.81 Å, 1 Au at 2.83 Å (Ag–Ag–Au 112°) and 7 Sr at 3.30 to 3.47 Å", "Au": "4 Ag (2 at 2.78, 1 at 2.83 and 1 at 3.21 Å) and 6 Sr at 3.27 to 3.60 Å"}, "lowest_mixture_of_other_formulas": [{"formula": "SrAg2", "space_group": "Imma", "share_of_atoms": 0.6, "formation_energy_eV_per_atom": -0.287, "structure_is_from": "the Materials Project"}, {"formula": "SrAu", "space_group": "P2_1/m", "share_of_atoms": 0.4, "formation_energy_eV_per_atom": -0.822, "structure_is_from": "the Materials Project"}], "energy_above_that_mixture_meV_per_atom": 39}, "structure": {"cell": {"a": 11.362, "b": 4.627, "c": 11.79, "beta": 116.23}, "sites": [["Sr", "4i", 0.0258, 0, 0.3458], ["Sr", "4i", 0.1962, 0, 0.1207], ["Ag", "4i", 0.3622, 0, 0.4419], ["Ag", "4i", 0.4817, 0, 0.1105], ["Au", "4i", 0.2774, 0, 0.6677]], "relaxed_in": "r²SCAN", "before_relaxation": {"source": "a calculated one from the Alexandria database", "space_group": "C2/m", "cell": {"a": 11.508, "b": 4.644, "c": 11.91, "beta": 116.26}, "sites": [["Sr", "4i", 0.0249, 0, 0.345], ["Sr", "4i", 0.1942, 0, 0.1192], ["Ag", "4i", 0.3625, 0, 0.4411], ["Ag", "4i", 0.4777, 0, 0.1095], ["Au", "4i", 0.2793, 0, 0.6705]]}}, "notes_on_the_results": {"notes": ["DFT reaches this structure both by itself and after a learned potential has taken the relaxation's first steps. No distortion of lower symmetry was looked for, except any that an order of spins or orbitals brings, so the crystal may be unstable against one.", "No lower state came from starting with parallel spins."]}, "run_times": {"relaxation_and_ground_state": ["The learned potential PET-MAD, first guess at the structure, which DFT may not use (10 atoms): 15 s on 4 vCPUs (AMD EPYC).", "r²SCAN single point, 3 runs (10 atoms): from 14 s (128 k-points, light settings) to 25 s (40 k-points, spin-polarised) on 4 vCPUs (AMD EPYC), summing to 61 s.", "r²SCAN single point, 3 runs (10 atoms): from 11 s (128 k-points, spin-polarised, light settings) to 16 s (384 k-points) on 16 vCPUs (AMD EPYC), summing to 41 s.", "r²SCAN relaxation, 2 runs (10 atoms): 9 s (64 k-points, 4 steps) and 18 s (128 k-points, 6 steps) on 16 vCPUs (AMD EPYC).", "r²SCAN single point with band energies (10 atoms, 200 k-points, bands at 253 k-points): 32 s on 16 vCPUs (AMD EPYC).", "r²SCAN single point with density of states (10 atoms, 100 k-points, 800-point k-mesh for the density of states): 20 s on 16 vCPUs (AMD EPYC).", "r²SCAN+SOC single point with density of states (10 atoms, 100 k-points, 800-point k-mesh for the density of states): 78 s on 16 vCPUs (AMD EPYC).", "Together these used 58 vCPU-minutes."]}}